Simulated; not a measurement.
{"formula": "BaCu5Au7", "space_group": "Imm2", "property": "Mössbauer parameters", "of": {"nucleus": "197Au"}, "method": {"name": "r²SCAN", "program": "dft", "known_error": "Those of linear gold(I) were 11 to 38% too small, and those of square-planar gold(III) up to 1.9 mm/s off, most of all where the measured one is near zero."}, "notes": ["Spin–orbit coupling is left out, which can move the gradients at and beside Au. In our tests it moved some heavy elements' by next to nothing, and Bi's in Bi₂Se₃ by over half.", "The line was fitted to shifts from −1.47 to +2.45 mm/s, so one outside that range may be further off."], "structure": {"cell": {"a": 5.287, "b": 9.133, "c": 9.15}, "sites": [["Ba", "2a", 0, 0, 0], ["Cu", "2b", 0, 0.5, 0.259], ["Cu", "8e", 0.248, 0.255, 0.2481], ["Au", "2a", 0, 0, 0.3462], ["Au", "2a", 0, 0, 0.6596], ["Au", "2b", 0, 0.5, 0.7266], ["Au", "4d", 0, 0.2813, 0.4947], ["Au", "4d", 0, 0.3468, 0.0038]], "relaxed_in": "r²SCAN", "starting_structure": "a calculated one from the Alexandria database"}, "values": {"sites": {"Au1": {"isomer_shift_mm_per_s": null, "quadrupole_splitting_mm_per_s": 1.6, "Vzz_1e21_V_per_m2": 14.9, "asymmetry": 0.3, "Vzz_axis": "along c (towards a neighbouring Au)"}, "Au2": {"isomer_shift_mm_per_s": null, "quadrupole_splitting_mm_per_s": 1.71, "Vzz_1e21_V_per_m2": 15.7, "asymmetry": 0.41, "Vzz_axis": "along c (towards a neighbouring Au)"}, "Au3": {"isomer_shift_mm_per_s": null, "quadrupole_splitting_mm_per_s": -1.56, "Vzz_1e21_V_per_m2": -14.7, "asymmetry": 0.05, "Vzz_axis": "along b"}, "Au4": {"isomer_shift_mm_per_s": null, "quadrupole_splitting_mm_per_s": -1.94, "Vzz_1e21_V_per_m2": -18.1, "asymmetry": 0.24, "Vzz_axis": "along c"}, "Au5": {"isomer_shift_mm_per_s": null, "quadrupole_splitting_mm_per_s": 1.47, "Vzz_1e21_V_per_m2": 13.2, "asymmetry": 0.56, "Vzz_axis": "along b (towards a neighbouring Au)"}}}, "ground_state": {"method": "r²SCAN", "program": "dft", "energy_above_hull_meV_per_atom": 65, "magnetic_order": "none"}, "notes_on_the_results": {"notes": ["The parameters are for atoms at rest. Velocities are for the γ ray of 77.3 keV. The splitting has the sign of eQVzz, for the ground level's tabulated quadrupole moment Q of +547 mb (Stone, IAEA, INDC(NDS)-0833, 2021). A site's number counts its element's sites in the structure's order.", "At Au1 the isomer shift comes out as +1.38 mm/s.", "At Au2 the isomer shift comes out as +2.36 mm/s.", "At Au3 the isomer shift comes out as +2.00 mm/s.", "At Au4 the isomer shift comes out as +2.48 mm/s.", "At Au5 the isomer shift comes out as +1.73 mm/s.", "By Löwdin's projections in the DFT code, Au1's d orbitals hold 9.78 electrons, and dxy + dx²−y² − (dxz + dyz)/2 − dz² is +0.01, with z along the axis of Vzz; Au2's d orbitals hold 9.76 electrons, and dxy + dx²−y² − (dxz + dyz)/2 − dz² is +0.01, with z along the axis of Vzz; Au4's d orbitals hold 9.73 electrons, and dxy + dx²−y² − (dxz + dyz)/2 − dz² is +0.02, with z along the axis of Vzz. These counts move charge from anions to cations, so they compare only between sites with like neighbours, and to about 0.03 electron. A positive imbalance makes Vzz more positive, but uneven p orbitals, which aren't counted, often outweigh it.", "The isomer shift is against a source in Pt, from the density at the nucleus by a straight line that is fitted to the measured shifts of 12 sites. It misses those by nearly a fifth of their range, so the shift isn't given as a value."]}, "run_times": {"this_property": ["r²SCAN single point with electric field gradients (13 atoms, 864 k-points): 96 s on 4 vCPUs (Intel Xeon).", "r²SCAN single point with electric field gradients on a coarser k-mesh as a check (13 atoms, 384 k-points): 92 s on 4 vCPUs (Intel Xeon).", "r²SCAN single point (13 atoms, 384 k-points): 53 s on 16 vCPUs (Intel Xeon).", "Together these used 27 vCPU-minutes."]}}